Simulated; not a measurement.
{"formula": "Ba2CaWN4", "space_group": "Pmmn", "property": "electric field gradients and quadrupole couplings", "method": {"name": "r²SCAN", "program": "dft", "known_error": "In our tests on 74 crystals, 83 quadrupole couplings of various elements lay typically 10% from the measured ones, and within 25% four times in five, though small ones can be far off."}, "notes": ["The gradients are for atoms at rest. Vzz is the tensor's principal value of largest size. A coupling is the size of eQVzz/h, for the isotope's tabulated quadrupole moment Q (Stone, IAEA, INDC(NDS)-0833, 2021). A site's number counts its element's sites in the structure's order.", "Spin–orbit coupling is left out, which can move the gradients at and beside W. In our tests it moved some heavy elements' by next to nothing, and Bi's in Bi₂Se₃ by over half.", "We haven't compared a gradient at W with measurement, so the known error doesn't cover it.", "The remaining notes are on the crystal's structure and ground state.", "The gap in r²SCAN is typically 20 to 30% too narrow, by our tests."], "values": {"sites": {"Ba": {"Vzz_1e21_V_per_m2": 15.0, "asymmetry": 0.59, "isotope": "137Ba", "quadrupole_coupling_size_MHz": 85.6, "highest_NQR_line_MHz": 45.2}, "Ca": {"Vzz_1e21_V_per_m2": -3.67, "asymmetry": 0.33, "isotope": "43Ca", "quadrupole_coupling_size_MHz": 3.62, "highest_NQR_line_MHz": 0.768}, "W": {"Vzz_1e21_V_per_m2": -16.2, "asymmetry": 0.22}, "N1": {"Vzz_1e21_V_per_m2": -2.38, "asymmetry": 0.76, "Vzz_axis": "at 22° to its shortest bond (to W)", "isotope": "14N", "quadrupole_coupling_size_MHz": 1.18, "highest_NQR_line_MHz": 1.11}, "N2": {"Vzz_1e21_V_per_m2": 2.04, "asymmetry": 0.71, "Vzz_axis": "at 85° to its shortest bond (to W)", "isotope": "14N", "quadrupole_coupling_size_MHz": 1.01, "highest_NQR_line_MHz": 0.933}}}, "structure": {"origin_choice": 2, "cell": {"a": 6.203, "b": 7.76, "c": 6.457}, "sites": [["Ba", "4e", 0.25, 0.0031, 0.2346], ["Ca", "2a", 0.25, 0.25, 0.7723], ["W", "2b", 0.25, 0.75, 0.7974], ["N", "4e", 0.25, 0.5437, 0.6465], ["N", "4f", 0.5109, 0.25, 0.0248]], "relaxed_in": "r²SCAN", "starting_structure": "a calculated one from the Alexandria database"}, "ground_state": {"method": "r²SCAN", "program": "dft", "energy_above_hull_meV_per_atom": 63, "magnetic_order": "none"}, "notes_on_the_results": {"notes": ["By Löwdin's projections, N1's p orbital along the axis of Vzz holds 1.42 electrons, and the two across it 1.39 each on average; N2's p orbital along the axis of Vzz holds 1.36 electrons, and the two across it 1.41 each on average. These counts move charge from anions to cations, so they compare only between sites with like neighbours, and to about 0.03 electron. In our tests an imbalance of under 0.2 electron followed the gradient poorly.", "The remaining notes are on the crystal's structure and ground state.", "The crystal lies 63 meV per atom above another structure of this formula, one built by analogy with a form of Ba₂CaMoN₄, in space group Pbca.", "Another structure of this formula, a measured one (COD 8101305) in space group Fddd, lies 52 meV per atom below the crystal."]}, "run_times": {"this_property": ["r²SCAN single point with electric field gradients (16 atoms, 120 k-points): 13 s on 4 vCPUs (AMD EPYC).", "r²SCAN single point (16 atoms, 120 k-points): 22 s on 4 vCPUs (AMD EPYC).", "Together these used 2.3 vCPU-minutes."]}}